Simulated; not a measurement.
{"formula": "SrGe7P12", "space_group": "R-3", "property": "surface energy and band edges", "of": {"face": "(1 1 -2 0)", "terminations": ["Ge, with P at 0.42 Å beneath it as cut", "P, with P at 0.61 Å and SrGe at 0.86 Å beneath it as cut"]}, "method": {"name": "r²SCAN on a slab, with HSE06 for the band edges that are marked so", "program": "dft", "known_error": "In our tests on ten faces, ionisation energies were on average 0.4 eV off in HSE06 and 0.8 in r²SCAN, and up to 1.1 and 1.7 too low (MgO), and seven faces' affinities 0.3 and 0.4 eV off on average, and up to 0.9 and 1.2; the surface energy is untested."}, "notes": ["The band edges are the crystal's own, and leave out the face's states in the gap, which either side may hold.", "The cut breaks 7.4 Ge–P (2.30 to 2.56 Å), 5.9 Sr–P (3.47 to 3.73 Å) and 1.5 Ge–Ge (2.44 Å) bonds per nm², for the two new faces together.", "The slab's two sides differ, so its energy and stress are their means, and any pair of numbers is in the order of the terminations.", "The slab is bare and stoichiometric. A learned potential (PET-OMat) chose its cut and starting positions, from which r²SCAN relaxed it, with its middle held. A reconstruction may have been missed.", "The remaining notes are on the crystal's structure and ground state.", "The gap in r²SCAN is typically 20 to 30% too narrow, by our tests."], "caution": "Some of these results are doubtful; see the notes after them.", "structure": {"cell": {"a": 12.709, "c": 9.214}, "sites": [["Sr", "3a", 0, 0, 0], ["Ge", "3b", 0, 0, 0.5], ["Ge", "18f", 0.0302, 0.429, 0.0465], ["P", "18f", 0.0046, 0.5696, 0.7033], ["P", "18f", 0.0664, 0.8949, 0.6853]], "relaxed_in": "r²SCAN", "starting_structure": "a guess, made by putting other elements into another crystal's structure, and relaxing or resizing it with learned potentials", "slab": {"atoms": 60, "thickness_A": 19.1, "surface_cell": {"a": 7.95, "b": 9.21, "gamma": 67.3}}}, "values": {"mean_surface_energy_J_per_m2": 0.68, "ionisation_energy_eV": [4.93, 5.08], "electron_affinity_eV": [3.69, 3.84], "ionisation_energy_hse06_eV": [5.06, 5.32], "electron_affinity_hse06_eV": [3.49, 3.75], "empty_surface_states_below_conduction_bottom_eV": 0.58, "mean_tensile_surface_stress_averaged_over_directions_N_per_m": 1.0, "outer_atoms_move_out_from_slab_middle_A": [{"Ge": 0.27}, {"P": -0.14}]}, "ground_state": {"method": "r²SCAN", "program": "dft", "energy_above_hull_meV_per_atom": 0, "magnetic_order": "none"}, "notes_on_the_results": {"notes": ["Relaxing forms new P–P bonds of 2.31 Å.", "It moves P atoms by up to 1.4 Å, so the values are of a face that has rearranged, and may no longer end as it was cut.", "Another cut of this face gives 0.74 J/m²."]}, "run_times": {"this_property": ["The learned potential PET-OMat, first guess at the structure, which DFT may not use (20 atoms): 11 s on 4 vCPUs (AMD EPYC).", "The learned potential PET-OMat, screening and relaxations of candidate slabs, 3 runs (at most 128 atoms): from 2.0 min (1 face) to 11 min (14 faces) on 16 vCPUs (AMD EPYC), summing to 16 min.", "r²SCAN single point, 22 runs: from 18 s (20 atoms, 96 k-points) to 11 min (180 atoms, 18 k-points, cell with vacuum) on 16 vCPUs (Intel Xeon), summing to 42 min.", "r²SCAN single point, 2 runs (20 atoms, 36 k-points): 37 s each on 4 vCPUs (Intel Xeon).", "r²SCAN relaxation in a fixed cell, 10 runs (cell with vacuum): from 58 s (40 atoms, 9 k-points, 12 steps) to 11 min (180 atoms, 8 k-points, 9 steps) on 16 vCPUs (Intel Xeon), summing to 36 min.", "r²SCAN single point with band energies, 4 runs (cell with vacuum): from 1.8 min (60 atoms, 9 k-points, bands at 20 k-points) to 17 min (180 atoms, 18 k-points, bands at 10 k-points) on 16 vCPUs (Intel Xeon), summing to 28 min.", "r²SCAN single point with band energies, 2 runs (20 atoms, bands at 1 k-point): 8 s (3×3×3 k-mesh) and 13 s (54 k-points) on 4 vCPUs (Intel Xeon).", "HSE06 single point with band energies (20 atoms, 54 k-points, bands at 3 k-points): 71 s on 16 vCPUs (Intel Xeon).", "HSE06 single point, 3 runs (cell with vacuum): from 63 s (40 atoms, 4 k-points) to 7.1 min (80 atoms, 4 k-points) on 16 vCPUs (Intel Xeon), summing to 10 min.", "Together these used 36 vCPU-hours.", "These runs were for 5 cuts of its faces together."]}}